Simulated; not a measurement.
{"formula": "Ba4MgSi2N6", "space_group": "Fddd", "property": "band gap under pressure", "method": {"name": "r²SCAN, from cells of slightly less and more volume with the shape and atoms relaxed, at 0 K", "program": "dft", "known_error": "In our tests of r²SCAN on nine mostly stiff crystals without moments, the gap's dE/d ln V was on average 1.0 eV from the measured one and its dE/dP 7 meV per GPa, though a soft crystal's error per GPa can be many times that."}, "notes": ["The remaining notes are on the crystal's structure and ground state.", "The gap in r²SCAN is typically 20 to 30% too narrow, by our tests."], "caution": "Some of these results are doubtful; see the notes after them.", "values": {"gap_slope_with_pressure_meV_per_GPa": 9.0, "gap_slope_with_log_volume_eV": -0.72, "least_direct_gap_slope_with_log_volume_eV": -0.47, "hydrostatic_bulk_modulus_GPa": 79.8}, "structure": {"origin_choice": 2, "cell": {"a": 7.89, "b": 11.363, "c": 20.414}, "sites": [["Ba", "16g", 0.125, 0.125, 0.2938], ["Ba", "16g", 0.125, 0.125, 0.4749], ["Mg", "8a", 0.125, 0.125, 0.125], ["Si", "16e", 0.4671, 0.125, 0.125], ["N", "16f", 0.125, 0.5099, 0.125], ["N", "32h", 0.0855, 0.3705, 0.4431]], "relaxed_in": "r²SCAN", "starting_structure": "a calculated one from the Materials Project"}, "ground_state": {"method": "r²SCAN", "program": "dft", "energy_above_hull_meV_per_atom": 0, "band_gap_eV": 1.93, "magnetic_order": "none"}, "notes_on_the_results": {"notes": ["With 2% less and more volume (steps of 0.02 in ln V), and the shape and atoms relaxed, the pressure changes by +1.68 and −1.51 GPa, which is a bulk modulus of 79.8 GPa. Each 1% of volume changes a by 0.26%, b by 0.46% and c by 0.28%.", "The r²SCAN gap changes by +15 meV when squeezed and by −14 meV when stretched, so dE/d ln V is −0.72 eV and dE/dP is 9.0 meV per GPa.", "The least direct gap changes by +8 meV when squeezed and by −11 meV when stretched, so its dE/d ln V is −0.47 eV and its dE/dP is 5.9 meV per GPa.", "A slope of under 1 eV in the volume is within the method's error, so even its sign is unsure."]}, "run_times": {"this_property": ["r²SCAN relaxation in a fixed cell, 6 runs (26 atoms, 96 k-points): from 14 s (2 steps) to 28 s (4 steps) on 16 vCPUs (AMD EPYC), summing to 2.2 min.", "r²SCAN single point with band energies, 3 runs (26 atoms, 24 k-points, bands at 27 k-points): 9 to 12 s each on 16 vCPUs (AMD EPYC), summing to 31 s.", "Together these used 44 vCPU-minutes."]}}